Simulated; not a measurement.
{"formula": "Pd5B", "space_group": "P2_1/c", "property": "orbital make-up of the electronic states", "method": {"name": "r²SCAN, with Löwdin's projections of the states", "program": "our DFT code", "known_error": "In our tests on 61 crystals, our DFT code and VASP agreed within 0.05 eV on a centre and 1 point on a share nine times in ten, but another choice of orbitals often changes a share by 10 to 60% of itself, and typically moves a centre by 0.1 eV, or by 0.3 for an early metal's d and 0.7 for a metal's p."}, "notes": ["Our DFT code projects the states on free atoms' orbitals, made orthogonal by Löwdin's method, and our own script averages over energy, so counts and shares are approximate.", "A shell's centre is the mean energy of the middle 80% of its filled states, over all its element's atoms, and its marks are the means around their 10% and 90% points. Its count includes its share of the bonds, so a formally empty shell has one too.", "Energies are from the Fermi level, and states are counted down to −12 eV, or −17 for B 2p. A shell may have gaps between its marks, so its centre is a mean and needn't be a level. Weight in a distant band can pull a mark far out, and the centre too.", "Densities of states are of both spins, and are converged to about 5%, except beside narrow peaks and in dips. Those at the Fermi level are averaged over about 0.1 eV, so beside a steep edge they take in its tail.", "The rest of the states lies in shells that aren't named, such as most elements' outer s, or in no orbital, as between the atoms. Most metals' empty p shells aren't projected on, so their neighbours' counts and shares take in part of that weight."], "values": {"filled_shells": {"Pd 4d": {"electrons_per_atom": 9.3, "centre_eV": -2.66, "lower_mark_eV": -5.0, "upper_mark_eV": -0.7}, "B 2p": {"electrons_per_atom": 2.2, "centre_eV": -5.05, "lower_mark_eV": -6.0, "upper_mark_eV": -2.2}}, "states_at_the_fermi_level_per_eV_per_atom": 0.31, "mean_states_per_eV_per_atom_in_ranges_from_the_fermi_level": {"−1.5 to 0 eV": 1.38, "−0.3 to 0 eV": 0.5, "0 to 0.3 eV": 0.29, "0 to 1.5 eV": 0.29}, "shares_at_the_fermi_level_percent": {"Pd 4d": 69, "B 2p": 6, "the rest": 26}, "states_at_the_fermi_level_per_eV_per_atom_of_its_element": {"Pd 4d": 0.25, "B 2p": 0.11}}, "structure": {"cell": {"a": 6.346, "b": 8.156, "c": 8.996, "beta": 134.51}, "sites": [["Pd", "4e", 0.0011, 0.1259, 0.2458], ["Pd", "4e", 0.2013, 0.6167, 0.651], ["Pd", "4e", 0.2024, 0.1266, 0.6508], ["Pd", "4e", 0.3861, 0.1249, 0.0396], ["Pd", "4e", 0.4081, 0.6262, 0.0488], ["B", "4e", 0.216, 0.6334, 0.1602]], "relaxed_in": "r²SCAN", "starting_structure": "a calculated one from the Materials Project"}, "ground_state": {"method": "r²SCAN", "program": "our DFT code", "energy_above_hull_meV_per_atom": 0, "magnetic_order": "none"}, "notes_on_the_results": {"notes": ["Within 1.5 eV of the Fermi level the density of states, per eV and atom and averaged over about 0.1 eV, is highest (1.95) at −0.65 eV. Within 1.5 eV of the Fermi level it is lowest (0.27) at +1.20 eV."]}, "run_times": {"this_property": ["Our DFT code, r²SCAN single point with density of states (24 atoms, 180 k-points, 880-point k-mesh for the density of states): 1.9 min on 16 vCPUs (AMD EPYC)."]}}